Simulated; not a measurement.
{"title": "Re dissolved in Ti₂N", "series": ["Guests in Ti₂N, between the sites", "Guests in Ti₂N, on the Ti site", "Re in conducting nitrides, between the sites", "Re in conducting nitrides, on a metal's site"], "method": "Plane-wave PAW DFT in our DFT code, in a neutral periodic cell of the ideal crystal, of fixed size, at 0 K, with no zero-point energy or spin–orbit coupling. The learned potential PET-MAD-S 1.6 proposed starting structures, and gives none of the values. r²SCAN relaxed them with quicker settings: a 2×2×2 k-mesh, a smearing of 0.2 eV, coarser grids, larger cores for a host's late metals, and plane waves that fade out around 390 eV. r²SCAN's energies are single points at those structures, on a 6×6×6 mesh (interpolated from a coarser one) with that cutoff at 510 eV and a search for lower electronic and magnetic states, and are extrapolated from a smearing of 0.1 eV to none. PBEsol, RPBE and optB86b-vdW gave single points on the coarse mesh, with spin only where r²SCAN has moments and with those structures stretched to each one's own lattice, and take r²SCAN's correction for the mesh.", "definitions": "A solution energy is that of putting one guest atom in the crystal, and is positive where that costs energy. The guest comes from hexagonal close-packed Re. A removed host atom goes to a reservoir at either of two limits. Each is where the host meets that pure element (hexagonal close-packed Ti; N₂ gas) or, if that comes first, where the other element's vacancies cost nothing. Each method has its own limits, which are named as in r²SCAN. These are outer bounds, which ignore antisites, the host's other compounds and any that the guest would form. A relaxation volume is by how much the defect would swell the crystal at a fixed shape (which the bulk modulus also assumes), from the cell's pressure. The strain energy is roughly what that swelling would take off the solution energy, and hasn't been taken off. A route's highest saddle includes the making of any vacancy, and so is its activation energy in equilibrium, along its easiest direction. Routes and sites that aren't listed aren't compared, and may be lower.", "known_errors": "These solution energies haven't been checked against measurements. Interstitials' barriers in compounds haven't been checked against measurements. In compounds, activation energies were on average 51% off the measured ones, and 9 of 10 were too high. That misses our mark for the values. In tests, a final mesh 1.6 times as dense moved 9 solution energies by 0.03 eV on average (0.9% of their size, and 0.06 eV at most). Cells of twice the size moved 15 solution energies by 0.05 eV on average (1.4% of their size, and 0.19 eV at most). VASP in our DFT code's place moved 9 solution energies by 0.01 eV on average (0.3% of their size, and 0.03 eV at most).", "doubts": ["Some of these results are doubtful; see the notes after them."], "host": {"name": "Ti₂N", "structure": "anti-rutile", "space_group": "P4_2/mnm (136)", "r²SCAN lattice constants, Å": [4.935, 4.935, 3.023], "r²SCAN bulk modulus, GPa": 217, "supercell": "96 sites, at least 11.57 Å from their images", "formation energy, eV per atom": {"r²SCAN": -1.47, "PBEsol": -1.47, "RPBE": -1.18, "optB86b-vdW": -1.45}, "r²SCAN chemical potentials, in eV from the pure elements'": {"Ti-rich": {"Ti": 0.0, "N": -4.4}, "N-rich": {"Ti": -2.2, "N": 0.0}}}, "sites": {"on the Ti site": {"solution energy, eV": {"against pure Ti": {"r²SCAN": 1.84, "PBEsol": 1.74, "RPBE": 1.75, "optB86b-vdW": 1.74}, "Ti-rich": {"r²SCAN": 1.84, "PBEsol": 1.74, "RPBE": 1.75, "optB86b-vdW": 1.74}, "N-rich": {"r²SCAN": -0.36, "PBEsol": -0.47, "RPBE": -0.03, "optB86b-vdW": -0.44}}, "agreement": "r²SCAN, PBEsol, RPBE and optB86b-vdW put its value against pure Ti from 1.74 to 1.84 eV, a spread of 5% of r²SCAN's value.", "in r²SCAN": {"guest's nearest atoms' distances, Å": {"N": [2.04, 2.12, 2.12]}, "guest's moment, μB": 0.0, "relaxation volume, Å³": -2.1, "those distances in the perfect crystal, Å": {"N": [2.07, 2.07, 2.07]}, "guest's distance from the site, Å": 0.05, "largest move of a host atom, Å": 0.05, "strain energy of the fixed cell, eV": 0.0, "atoms around the guest (x y z from it, Å)": "N -1.44 -1.44 0.00; N 1.06 1.06 -1.51; N 1.06 1.06 1.51; Ti -2.40 -0.39 -1.51; Ti -0.39 -2.40 -1.51; Ti -2.40 -0.39 1.51; Ti -0.40 -2.40 1.51; Ti 2.04 2.04 0.00; Ti 2.47 -0.44 1.50; Ti 2.47 -0.44 -1.50; Ti -0.44 2.47 1.50; Ti -0.44 2.48 -1.50; Ti 0.03 0.03 3.02; Ti 0.03 0.03 -3.02"}}, "added, as an interstitial": {"solution energy, eV": {"r²SCAN": 6.02, "PBEsol": 6.02, "RPBE": 5.87, "optB86b-vdW": 5.77}, "agreement": "r²SCAN, PBEsol, RPBE and optB86b-vdW put it from 5.77 to 6.02 eV, a spread of 4% of r²SCAN's value.", "in r²SCAN": {"form": "The guest lies off the sites, 0.74 Å from the nearest. Empty or shared site: N (0.7 Å from the guest). An atom of N (3.3 Å from the guest) lies off the sites, 1.96 Å from an atom of Ti.", "guest's nearest atoms' distances, Å": {"Ti": [2.19, 2.25, 2.28, 2.54, 2.59, 2.67]}, "guest's moment, μB": 0.0, "relaxation volume, Å³": 21.2, "atoms around the guest (x y z from it, Å)": "Ti -0.33 1.04 -1.89; Ti -0.41 0.91 2.01; Ti -0.62 -2.19 0.16; Ti 2.15 1.35 0.07; Ti 1.76 -1.14 -1.52; Ti 1.80 -1.10 1.64; Ti -2.70 1.30 0.08; N 0.74 -0.21 -3.08; N 0.72 -2.74 1.66; Ti -0.72 3.22 0.10; N 0.74 -0.23 3.22; N -1.83 2.35 -1.46; N -1.81 2.34 1.63; Ti -0.71 -1.70 -2.92", "strain energy of the fixed cell, eV": 0.26}}}, "compared": {"Ti-rich": {"lowest of these sites": {"r²SCAN": "Ti site", "PBEsol": "Ti site", "RPBE": "Ti site", "optB86b-vdW": "Ti site"}, "each route's highest saddle over the guest on its lowest site, eV": {"as an interstitial": {"r²SCAN": 4.44, "PBEsol": 4.44, "RPBE": 4.3, "optB86b-vdW": 4.18}, "by Ti vacancies": {"r²SCAN": 7.13, "PBEsol": 7.41, "RPBE": 6.54, "optB86b-vdW": 7.09}}, "lowest of these routes": {"r²SCAN": "as an interstitial", "PBEsol": "as an interstitial", "RPBE": "as an interstitial", "optB86b-vdW": "as an interstitial"}}, "N-rich": {"lowest of these sites": {"r²SCAN": "Ti site", "PBEsol": "Ti site", "RPBE": "Ti site", "optB86b-vdW": "Ti site"}, "each route's highest saddle over the guest on its lowest site, eV": {"as an interstitial": {"r²SCAN": 6.64, "PBEsol": 6.65, "RPBE": 6.07, "optB86b-vdW": 6.35}, "by Ti vacancies": {"r²SCAN": 4.93, "PBEsol": 5.2, "RPBE": 4.77, "optB86b-vdW": 4.91}}, "lowest of these routes": {"r²SCAN": "by Ti vacancies", "PBEsol": "by Ti vacancies", "RPBE": "by Ti vacancies", "optB86b-vdW": "by Ti vacancies"}}}, "notes_on_the_results": {"doubts": ["With the quicker settings r²SCAN also found a structure 0.48 eV under the lowest interstitial, in which the defect has come apart or disordered the host. It isn't counted.", "The route as an interstitial has doubts, which its own record lists."]}, "run_times": ["r²SCAN relaxation of the perfect supercell, in our DFT code (96 atoms): 59 s on 16 vCPUs (AMD EPYC).", "r²SCAN single points at the full cutoff, on the fine mesh with a search for lower electronic states, and on the coarse mesh, in our DFT code (96 atoms): 1,086 s on 16 vCPUs (Intel Xeon).", "single points in PBEsol, RPBE, optB86b-vdW, in our DFT code (96 atoms): 85 s on 8 vCPUs (AMD EPYC).", "relaxations of a reference crystal or molecule in each functional, in our DFT code, 8 runs (2 to 6 atoms): 7 to 43 s each on 8 vCPUs (AMD EPYC).", "a search for single sites' forms with the learned potential PET-MAD-S 1.6, which only proposes structures (96 atoms): 101 s on 4 vCPUs (AMD EPYC).", "r²SCAN relaxations of one site, in our DFT code (96 atoms): 184 s on 8 vCPUs (AMD EPYC 9755).", "r²SCAN single points at the full cutoff, on the fine mesh with a search for lower electronic states, and on the coarse mesh, in our DFT code, 8 runs (96 to 97 atoms): 29 to 44 s each on one H100.", "single points in PBEsol, RPBE, optB86b-vdW, in our DFT code, 2 runs (96 to 97 atoms): 10 to 33 s each on one H100.", "a search for forms and paths with the learned potential PET-MAD-S 1.6, which only proposes structures (97 atoms): 1,017 s on 8 vCPUs (AMD EPYC).", "a stretch of the search for the lowest path, which is many r²SCAN relaxations and elastic bands, in our DFT code (97 atoms): 445 s on one H100."]}